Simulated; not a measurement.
{"formula": "AgAuF5", "space_group": "C2/c", "property": "Mössbauer parameters", "of": {"nucleus": "197Au"}, "method": {"name": "r²SCAN+rVV10", "program": "dft", "known_error": "Those of linear gold(I) were 11 to 38% too small, and those of square-planar gold(III) up to 1.9 mm/s off, most of all where the measured one is near zero. These runs use the DFT code's usual PAW data, as the ground state did."}, "notes": ["The hyperfine field rests on the calculated magnetic order, leaves out its orbital and dipolar parts, which can be as large, and isn't given as a value. It has hardly been tested at this nucleus, and may be several times off.", "Spin–orbit coupling is left out, which can move the gradients at and beside Au. In our tests it moved some heavy elements' by next to nothing, and Bi's in Bi₂Se₃ by over half.", "The gradients are those of the magnetic state, whose order, uneven filling of the orbitals or slight distortion can give a site a gradient or an asymmetry that the structure's symmetry forbids.", "The remaining notes are on the crystal's structure and ground state.", "Without a U, the gap in r²SCAN+rVV10 of a compound with moments on an open d shell can be several times too narrow.", "r²SCAN+rVV10 can choose the wrong magnetic order, or give one to a crystal that really has none."], "values": {"sites": {"Au": {"isomer_shift_mm_per_s": null, "quadrupole_splitting_mm_per_s": -1.83, "Vzz_1e21_V_per_m2": -17.1, "asymmetry": 0.21, "Vzz_axis": "at 88° to its shortest bond (to F)", "contact_hyperfine_field_T": null}}}, "structure": {"cell": {"a": 6.434, "b": 7.357, "c": 7.851, "beta": 90.61}, "sites": [["Ag", "4a", 0, 0, 0], ["Au", "4e", 0, 0.4303, 0.25], ["F", "4e", 0, 0.9179, 0.25], ["F", "8f", 0.1362, 0.2423, 0.3814], ["F", "8f", 0.1432, 0.395, 0.8935]], "relaxed_in": "r²SCAN+rVV10", "starting_structure": "a calculated one from the Alexandria database"}, "ground_state": {"method": "r²SCAN+rVV10", "program": "dft", "energy_above_hull_meV_per_atom": 37, "magnetic_order": "antiferromagnetic"}, "notes_on_the_results": {"notes": ["The parameters are for atoms at rest. Velocities are for the γ ray of 77.3 keV. The splitting has the sign of eQVzz, for the ground level's tabulated quadrupole moment Q of +547 mb (Stone, IAEA, INDC(NDS)-0833, 2021).", "At Au the isomer shift comes out as −0.54 mm/s.", "At Au the calculation gives a contact hyperfine field of zero.", "By Löwdin's projections in the DFT code, Au's d orbitals hold 8.82 electrons, and dxy + dx²−y² − (dxz + dyz)/2 − dz² is −0.88, with z along the axis of Vzz. These counts move charge from anions to cations, so they compare only between sites with like neighbours, and to about 0.03 electron. A positive imbalance makes Vzz more positive, but uneven p orbitals, which aren't counted, often outweigh it.", "The isomer shift is against a source in Pt, from the density at the nucleus by a straight line that is fitted to the measured shifts of 12 sites. It misses those by nearly a fifth of their range, so the shift isn't given as a value.", "The remaining notes are on the crystal's structure and ground state.", "Another structure of this formula, one built by analogy with a form of CuAuF₅, in space group P-1, lies 30 meV per atom below the crystal."]}, "run_times": {"this_property": ["r²SCAN+rVV10 single point with electric field gradients (28 atoms, 120 k-points, spin-polarised): 39 s on 16 vCPUs (Intel Xeon).", "r²SCAN+rVV10 single point (28 atoms, 120 k-points, spin-polarised): 65 s on 16 vCPUs (Intel Xeon).", "Together these used 28 vCPU-minutes."]}}